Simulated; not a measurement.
{"formula": "Pd2O2F3", "space_group": "C2/c", "property": "magnetic moments under pressure", "method": {"name": "r²SCAN, from cells of slightly less and more volume with the shape and atoms relaxed, at 0 K", "program": "dft", "known_error": "In our tests of r²SCAN on three strongly magnetic metals, the net moment's fall with pressure was within 12% of the measured one in two of them, but three times too small in YFe₂, and in 29 crystals whose d ln m/d ln V was 1 or more, another meta-GGA found no magnetic order in half, and typically differed by a factor of two in the rest."}, "notes": ["The remaining notes are on the crystal's structure and ground state.", "Without a U, r²SCAN can turn an insulating oxide or halide with moments into a metal.", "r²SCAN can give a metal moments that are too large, or that the real one lacks, and can choose the wrong order."], "structure": {"cell": {"a": 12.602, "b": 4.668, "c": 5.512, "beta": 101.16}, "sites": [["Pd", "8f", 0.1501, 0.2411, 0.2915], ["O", "8f", 0.1996, 0.1055, 0.6381], ["F", "4e", 0, 0.0677, 0.25], ["F", "8f", 0.0978, 0.4124, 0.9526]], "relaxed_in": "r²SCAN", "starting_structure": "a guess, made by putting other elements into another crystal's structure, and relaxing or resizing it with learned potentials"}, "values": {"log_moment_slope_with_log_volume": 0.23, "hydrostatic_bulk_modulus_GPa": 116}, "ground_state": {"method": "r²SCAN", "program": "dft", "energy_above_hull_meV_per_atom": 0, "magnetic_order": "antiferromagnetic"}, "notes_on_the_results": {"notes": ["With 2% less and more volume (steps of 0.02 in ln V), and the shape and atoms relaxed, in the same magnetic order, the pressure changes by +2.44 and −2.20 GPa, which is a bulk modulus of 116 GPa. Each 1% of volume changes a by 0.21%, b by 0.41% and c by 0.36%, and the angles too.", "The integral of the spin density's size, which is 0.13 μB per atom, changes by −0.44% when squeezed and by +0.47% when stretched, so d ln m/d ln V is 0.23."]}, "run_times": {"this_property": ["r²SCAN relaxation in a fixed cell, 9 runs (28 atoms, 294 k-points, spin-polarised): from 40 s (1 step) to 2.0 min (4 steps) on 16 vCPUs (AMD EPYC), summing to 11 min."]}}